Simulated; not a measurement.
{"formula": "Ca4RuO6", "space_group": "R-3c", "property": "lattice thermal conductivity", "of": {"temperature_K": 600}, "method": {"name": "the phonons' Boltzmann equation with three-phonon, four-phonon and isotope scattering but none by spins, and wave-like tunnelling between branches, on forces from r²SCAN", "program": "The DFT code, phono3py 4.13 and FourPhonon 1.3, with our own scripts for the force constants", "known_error": "In our test of r²SCAN near 300 K on 7 crystals with such strongly damped phonons, it was typically a factor of 1.4 from the measured value, and mostly too low. None of those was a metal or a magnet, or held hydrogen."}, "notes": ["The crystal is taken as perfectly ordered, and any mixing of its elements on one kind of site, as in a solid solution, would usually lower the conductivity, and greatly if their masses differ widely.", "The conductivity is a mean over directions, for the perfect lattice as it is at 0 K, whether or not that survives to this temperature.", "The force constants were fitted to the forces in 64 randomly displaced supercells, with Born charges found by perturbation theory with PBEsol+U, on the crystal as relaxed in that.", "The forces are those of the antiferromagnetic state that was calculated, at 0 K. Heat that the spins carry is left out, and so is their scattering of phonons. That scattering would lower the lattice's part, above all where the spins are disordered. In our test at 300 K, MnF₂, MnO and MnTe, and NiO and Fe₂O₃ with a U, came out at 0.7 to 1.4 times their measured conductivities, but Cr₂O₃ at 3.4 times.", "The strongest bonds set the cubic forces' share, which says little of a loosely held atom.", "The carriers' medians are weighted by the heat that each mode carries, and that of the free path needn't be the product of the other two. These medians follow whichever modes still carry the heat, so more scattering can raise them.", "Branches are counted from the lowest at each wavevector.", "The phonons' mesh has 375 wavevectors, and a listed mode's share of the heat is that of all its equivalent wavevectors together. The modes nearest Γ also stand for the longer waves that the mesh misses, so their shares, and those of the lowest frequencies, depend on the mesh.", "Tunnelling between branches is in the conductivity, and is left out of the shares of the heat and of the medians. Tunnelling isn't calculated again for any figure in grains, with one isotope or without four-phonon scattering.", "The grains' walls are taken to scatter every phonon.", "The heat capacity and the diffusivity too are the vibrations' alone.", "Wavevectors q are in the reciprocal axes of the conventional cell.", "The remaining notes are on the crystal's structure and ground state.", "r²SCAN can choose the wrong magnetic order, or give one to a crystal that really has none."], "caution": "Some of these results are doubtful; see the notes after them.", "values": {"conductivity_W_per_m_K": 2.8, "conductivity_by_axis_W_per_m_K": {"a": 2.3, "b": 2.3, "c": 3.8}, "isotopically_pure_conductivity_W_per_m_K": 2.8, "conductivity_in_100_nm_grains_W_per_m_K": 2.5, "lattice_thermal_diffusivity_mm2_per_s": 0.91, "isochoric_heat_capacity_MJ_per_m3_K": 3.08, "heat_carriers": {"median_free_path_nm": 9.0, "median_speed_km_per_s": 3.4, "median_lifetime_ps": 2.1, "percent_of_heat_capacity_that_carries_half_the_heat": 0.88}, "frequency_below_which_heat_is_carried_cm-1": {"50%": 80, "90%": 288}, "percent_of_heat_by_frequency_cm-1": {"0 to 50": 23, "50 to 100": 39, "100 to 150": 16, "150 to 200": 6, "200 to 250": 3, "250 to 300": 3, "300 to 350": 3, "350 to 400": 1, "400 to 450": 1, "450 to 500": 1, "over 500": 4}, "percent_of_heat_by_branch": {"1": 20, "2": 24, "3": 25, "4": 5, "5": 2, "6": 1, "7 to 66": 24}, "modes_that_carry_the_most_heat": [{"branch": 3, "at": "q = (1/5, 0, 0)", "equivalent_wavevectors": 6, "frequency_cm-1": 52, "speed_km_per_s": 6.2, "lifetime_ps": 6.3, "percent_of_heat": 5.6}, {"branch": 3, "at": "q = (0, 0, 1/5)", "equivalent_wavevectors": 2, "frequency_cm-1": 48, "speed_km_per_s": 7.8, "lifetime_ps": 11, "percent_of_heat": 3.8}, {"branch": 1, "at": "q = (1/5, 0, 0)", "equivalent_wavevectors": 6, "frequency_cm-1": 27, "speed_km_per_s": 3.3, "lifetime_ps": 13, "percent_of_heat": 3.4}, {"branch": 2, "at": "q = (1/5, 0, 0)", "equivalent_wavevectors": 6, "frequency_cm-1": 33, "speed_km_per_s": 4.0, "lifetime_ps": 8.5, "percent_of_heat": 3.2}, {"branch": 3, "at": "q = (0, 1/5, 1/5)", "equivalent_wavevectors": 6, "frequency_cm-1": 68, "speed_km_per_s": 6.7, "lifetime_ps": 3.5, "percent_of_heat": 2.9}, {"branch": 3, "at": "q = (1/5, 0, 1/5)", "equivalent_wavevectors": 6, "frequency_cm-1": 72, "speed_km_per_s": 6.8, "lifetime_ps": 3.4, "percent_of_heat": 2.9}, {"branch": 2, "at": "q = (1/5, 0, 1/5)", "equivalent_wavevectors": 6, "frequency_cm-1": 40, "speed_km_per_s": 3.9, "lifetime_ps": 9.1, "percent_of_heat": 2.6}, {"branch": 2, "at": "q = (0, 1/5, 1/5)", "equivalent_wavevectors": 6, "frequency_cm-1": 42, "speed_km_per_s": 4.0, "lifetime_ps": 8.4, "percent_of_heat": 2.5}], "heat_capacity_weighted_anharmonic_linewidth_percent_of_frequency": 4.9, "cubic_forces_at_classical_thermal_displacements_percent_of_harmonic": 21, "four_phonon_percent_of_heat_carrying_phonons_scattering": 12, "tunnelling_percent_of_conductivity": 28}, "structure": {"cell": {"a": 9.36, "c": 11.047}, "sites": [["Ca", "6a", 0, 0, 0.25], ["Ca", "18e", 0.359, 0, 0.25], ["Ru", "6b", 0, 0, 0], ["O", "36f", 0.0331, 0.1914, 0.397]], "relaxed_in": "r²SCAN", "starting_structure": "a calculated one from the Alexandria database"}, "ground_state": {"method": "r²SCAN", "program": "dft", "energy_above_hull_meV_per_atom": 15, "magnetic_order": "antiferromagnetic"}, "notes_on_the_results": {"notes": ["The conductivity would be 11% higher without four-phonon scattering, and unchanged in the relaxation-time approximation.", "Our own correction for the longest sound waves, which phono3py's mesh samples poorly, gives 10% of the conductivity.", "At 600 K its phonons are strongly damped. Heat then also shifts their frequencies, which is left out, and can change the value by a third or more.", "A separate calculation of its harmonic spectrum, by frozen waves, found no imaginary mode at its own wavevectors.", "The remaining notes are on the crystal's structure and ground state.", "Without a U, the gap in r²SCAN of a compound with moments on an open d shell can be several times too narrow.", "The ground state leaves out spin–orbit coupling, which is strong on Ru, and can change or remove the moments, and with them the order and any gap."]}, "run_times": {"this_property": ["Drawing of randomly displaced supercells: 2 s on 4 vCPUs (Intel Xeon).", "r²SCAN single point, 68 runs (spin-polarised): from 21 s (88 atoms, 4 k-points) to 2.6 min (110 atoms, 12 k-points) on 16 vCPUs, summing to 59 min.", "PBEsol+U single point, 4 runs (22 atoms, spin-polarised): from 5 s (3×3×3 k-mesh, light settings) to 6 s (32 k-points) on 4 vCPUs (AMD EPYC), summing to 22 s.", "PBEsol+U single point (22 atoms, 128 k-points, spin-polarised): 10 s on 16 vCPUs (AMD EPYC).", "PBEsol+U search for the lowest filling of the orbitals, 2 runs (22 atoms, 3×3×3 k-mesh, spin-polarised, light settings): 5 to 63 s each on 4 vCPUs (AMD EPYC).", "PBEsol+U relaxation (22 atoms, 32 k-points, spin-polarised, 6 steps): 8 s on 16 vCPUs (AMD EPYC).", "PBEsol+U single point with band energies, 2 runs (22 atoms, 128 k-points, spin-polarised): 13 s (bands at 31 k-points) and 18 s (bands at 55 k-points) on 16 vCPUs (AMD EPYC).", "PBEsol+U DFPT permittivity and Born charges with their ground state (22 atoms, 108 k-points, 144-point k-mesh for the field's response in a reduced basis, spin-polarised): 4.6 min on 16 vCPUs (AMD EPYC).", "phono3py and FourPhonon, phonon Boltzmann transport with three-phonon scattering and randomly sampled four-phonon processes, after a fit of force constants to given forces (22 atoms, 375 three-phonon q-points): 5.1 min on 16 vCPUs (AMD EPYC).", "Together these used 19 vCPU-hours."]}}